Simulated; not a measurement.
{"compound": "C3H9NOSi", "formula": "C3H9NOSi", "g_per_mol": 103.2, "smiles": "CC(C)=NO[SiH3]", "crystal": "The start is a measured structure (at 293 K, Losehand and Mitzel, 1998, doi:10.1039/a802914h; COD 7028142). As it's used here, it's in P2_1/c and is made of molecules, with 4 C3H9NOSi in a primitive cell.", "method": "Plane-wave PAW DFT in VASP 6.6.1, at 520 eV, without spin–orbit coupling. rev-vdW-DF2 relaxed the crystal, with its cell and in its starting symmetry unless a mode at Γ proved clearly unstable, and the free molecule. r²SCAN-D4, r²SCAN+rVV10 and, in all but the dearest crystals, PBE0-D4 are single points on those structures. The compound is taken to stay this crystal and to evaporate whole: melting, other crystal forms, the loss of a ligand and decomposition weren't calculated, so a value doesn't show that it can be sublimed. Each molecule is in a cube that keeps it over 9 Å from its images, with a dipole correction. The crystal's k-mesh is 2×2×2 for its energies, in a primitive cell of 7.4×8.3×9.5 Å. PBE0's exact exchange is cut off at 7 Å in both phases. No larger or smaller molecule was tried in the vapour. Every method shares rev-vdW-DF2's harmonic vibrations. The crystal has no thermal expansion or disorder, which overstates the entropy of sublimation and the pressure. The gas is ideal, with one conformer and any mirror image. Above its melting point the real pressure is the liquid's, which is lower. The vibrations come from finite differences, of 0.015 Å in the gas and 0.015 Å in the crystal, in a cell of 120 atoms at one k-point, with Phonopy and no dipole–dipole correction. Imaginary modes count as real, and none as under 8 cm⁻¹. By our own approximation, each group that can turn has a weak further spring, so that its entropy tends to a free rotor's and doesn't grow without limit.", "known_errors": ["In a check against measurements, rev-vdW-DF2 met our marks for enthalpies and temperatures, but missed our mark for changes between like compounds. They're mostly halides, carbonyls, cyclopentadienyls and β-diketonates, with no amide or alkoxide. Some vibrations, single points and gases' shapes were redone after its first scores.", "On 69 measured crystals the enthalpy's mean error was 13% in rev-vdW-DF2, 13% in r²SCAN-D4, 19% in r²SCAN+rVV10 and 11% in PBE0-D4, with biases of +8%, +3%, +17% and +3%. Part of that is the measurements', as two of one compound differ by 13% on average, in the 39 that have several. In rev-vdW-DF2 the change between 92 like pairs was off by 14 kJ/mol (81% of its mean size), with the right sign in 40 of the 53 changes of 10 kJ/mol or more.", "On 29, the kelvins at which a measured pressure is reached were off by 8%, 12%, 8% and 12%, in that order of methods, and the pressures by a mean 1.0, 1.6, 1.0 and 1.7 powers of ten. For the 16 metal-organics, hypothetical packings included, log10 of the calculated pressure over the measured one averaged +1.2, +1.9, +0.1 and +2.4, and 9 M(acac)3's entropies of sublimation were 12 to 20% too high, which r²SCAN+rVV10's high enthalpies offset.", "Hypothetical packings were off by 24% in 25 enthalpies and 15% in 6 temperatures, in rev-vdW-DF2. The worst temperature, ZrBr4's, was off by -44%.", "A second DFT program, our DFT code, repeated 44 early crystals' static energies on the same structures. It differed by a mean 1.5% in r²SCAN+rVV10, but was always lower in rev-vdW-DF2: by 4 to 7% for compounds with carbon, and by up to 18% for halides.", "In small crystals, 680 eV (six tested) or finer grids (five) moved the static energies by 0.6% at most. Another 3 Å on the least vacuum and the mesh's least repeat (eleven) moved them by up to 0.3%, or 2% in SbI3. A larger cell for the vibrations moved six crystals' entropies by up to 1.6%, and their lowest optical modes by up to 7%, but in 39 whose first cell had forces of over 0.04 eV/Å it moved the entropy by up to 6%, and in 17 of those a low mode by 10 to 58%. ", "For a random 30 early molecules of over 35 atoms, a longer search of the gas's shapes, from another seed, gained at most 0.6 kJ/mol (0.3% of the static energy). "], "spin": {"net_unpaired_electrons": "0", "about": "No other spin of the crystal's own molecule was calculated."}, "sublimation": [{"change": "C3H9NOSi, crystal → C3H9NOSi, gas", "static_energy_kJ_per_mol": {"rev-vdW-DF2": 66.4, "r²SCAN-D4": 60.6, "r²SCAN+rVV10": 67.4, "PBE0-D4": 60.6, "range": "6.8 kJ/mol, 11% of their mean size"}, "enthalpy_at_298_K_kJ_per_mol": {"rev-vdW-DF2": 60.8, "r²SCAN-D4": 55.0, "r²SCAN+rVV10": 61.8, "PBE0-D4": 54.9, "range": "6.9 kJ/mol, 12% of their mean size"}, "entropy_at_298_K_and_1_bar_J_per_mol_K": 202, "zero_point_change_kJ_per_mol": -5.0}], "vapour_pressure_over_the_crystal": {"°C": [-75, -25, 25], "log10_Pa": {"r²SCAN-D4": [1.0, 4.0, 5.9], "r²SCAN+rVV10": [-0.8, 2.5, 4.7], "PBE0-D4": [1.0, 4.0, 5.9]}, "K_at_which_it_is_133_Pa_(1_Torr)": {"rev-vdW-DF2": 237, "r²SCAN-D4": 215, "r²SCAN+rVV10": 240, "PBE0-D4": 214, "range": "26 K, 11% of their mean size"}}, "parts_of_the_first_static_energy_kJ_per_mol": {"parting_the_rigid_molecules_in_rev-vdW-DF2": 69.0, "their_relaxing_in_the_gas_in_rev-vdW-DF2": -2.6, "the_D4_term_of_r²SCAN-D4": 31.1, "the_D4_term_of_PBE0-D4": 57.0}, "in_rev-vdW-DF2": {"mean_bonds_Å": {"measured": {"Si–O": 1.673}, "relaxed_crystal": {"Si–O": 1.703}, "gas": {"Si–O": 1.685}}, "crystal": {"density_g_per_cm3": 1.183, "short_contacts_between_molecules_Å": {"Si···O": 2.97, "Si···Si": 3.81, "N···H": 2.55}, "lowest_optical_modes_at_Γ_cm-1": "39 59 62 63 63 65 67 67 77 82 82 87", "space_group": "P2_1/c", "hall_symbol": "-P 2ybc", "cell_Å_and_degrees": [8.291, 7.368, 9.495, 90.0, 92.283, 90.0], "fractional_sites": "Si 0.5359 0.6055 0.2106; O 0.6168 0.4137 0.1425; N 0.7898 0.4341 0.1611; C 0.8700 0.3037 0.1068; C 0.8007 0.1438 0.0288; C 0.0500 0.3170 0.1255; H 0.8413 0.0170 0.0810; H 0.6686 0.1465 0.0217; H 0.8466 0.1399 0.9213; H 0.0862 0.4446 0.1778; H 0.0972 0.2014 0.1888; H 0.1066 0.3111 0.0224; H 0.5881 0.6183 0.3619; H 0.5918 0.7670 0.1310; H 0.3594 0.5748 0.1890"}, "gas": {"C3H9NOSi": {"search": "The learned potential OrbMol-v2 relaxed 24 shaken starts, with any groups turned, and no other isomer tried. DFT relaxed the shape that it has in the crystal's start, and the potential's lowest. The second ended lower, by 0.9 kJ/mol.", "dipole_D": 2.02, "symmetry_within_0.3_Å": {"symmetry_number": 1}, "lowest_modes_cm-1": "61 79 123 148 198 266 305 368 481 516 683 687", "structure_Å": "Si 1.459 -1.211 -1.289; O -0.008 -0.646 -0.682; N 0.308 0.323 0.338; C -0.760 0.812 0.863; C -2.147 0.416 0.456; C -0.558 1.834 1.939; H -2.302 0.612 -0.616; H -2.292 -0.666 0.596; H -2.901 0.962 1.038; H -1.031 1.498 2.877; H 0.510 2.010 2.116; H -1.041 2.784 1.658; H 2.264 -1.875 -0.225; H 1.044 -2.196 -2.326; H 2.250 -0.106 -1.902"}}}, "run_times": ["r²SCAN single point on a molecule, to choose its spin, in VASP (15 atoms): 35 s on 16 vCPUs (AMD EPYC).", "rev-vdW-DF2 relaxation of a crystal and its cell in VASP (60 atoms): 198 s on 16 vCPUs (AMD EPYC).", "rev-vdW-DF2 force constants of a crystal by finite differences in VASP (120 atoms): 2,449 s on 16 vCPUs (AMD EPYC).", "phonons and free energies from the force constants, in Phonopy (60 atoms): 3 s on 4 vCPUs (Intel Xeon).", "single points on a crystal, up to r²SCAN+rVV10, in VASP (60 atoms): 104 s on 16 vCPUs (AMD EPYC).", "single points on a crystal, up to PBE0, in VASP (60 atoms): 397 s on 16 vCPUs (AMD EPYC).", "rev-vdW-DF2 single point on a molecule in its crystal's shape, in VASP (15 atoms): 77 s on 16 vCPUs (AMD EPYC).", "a search of a molecule's shapes, with the learned potential OrbMol-v2 (15 atoms): 28 s on 8 vCPUs (AMD EPYC).", "rev-vdW-DF2 relaxation of a molecule in VASP, 2 runs (15 atoms): 266 to 296 s each on 16 vCPUs (AMD EPYC).", "rev-vdW-DF2 force constants of a molecule by finite differences in VASP (15 atoms): 2,422 s on 16 vCPUs (AMD EPYC).", "single points on a molecule, up to r²SCAN+rVV10, in VASP (15 atoms): 163 s on 16 vCPUs (AMD EPYC).", "single points on a molecule, up to PBE0, in VASP (15 atoms): 94 s on 16 vCPUs (AMD EPYC)."]}